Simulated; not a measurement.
{"formula": "Sr3Ni2Cu2P4", "space_group": "P-3m1", "property": "orbital make-up of the electronic states", "method": {"name": "r²SCAN, with Löwdin's projections of the states", "program": "our DFT code", "known_error": "In our tests on 61 crystals, our DFT code and VASP agreed within 0.05 eV on a centre and 1 point on a share nine times in ten, but another choice of orbitals often changes a share by 10 to 60% of itself, and typically moves a centre by 0.1 eV, or by 0.3 for an early metal's d and 0.7 for a metal's p."}, "notes": ["Our DFT code projects the states on free atoms' orbitals, made orthogonal by Löwdin's method, and our own script averages over energy, so counts and shares are approximate.", "A shell's centre is the mean energy of the middle 80% of its filled states, over all its element's atoms, and its marks are the means around their 10% and 90% points. Its count includes its share of the bonds, so a formally empty shell has one too.", "Energies are from the Fermi level, and states are counted down to −12 eV, or −17 for P 3p. A shell may have gaps between its marks, so its centre is a mean and needn't be a level. Weight in a distant band can pull a mark far out, and the centre too.", "Densities of states are of both spins, and are converged to about 5%, except beside narrow peaks and in dips. Those at the Fermi level are averaged over about 0.1 eV, so beside a steep edge they take in its tail.", "The rest of the states lies in shells that aren't named, such as most elements' outer s, or in no orbital, as between the atoms. Most metals' empty p shells aren't projected on, so their neighbours' counts and shares take in part of that weight.", "The empty d shell of Sr is projected on for the shares, and not for the counts.", "The d shell of Sr is wide enough to take in part of the neighbours' states, so its weight at the Fermi level can be too high."], "structure": {"cell": {"a": 3.963, "c": 15.524}, "sites": [["Sr", "1a", 0, 0, 0], ["Sr", "2c", 0, 0, 0.285], ["Ni", "2d", "1/3", "2/3", 0.4479], ["Cu", "2d", "1/3", "2/3", 0.8572], ["P", "2d", "1/3", "2/3", 0.1404], ["P", "2d", "1/3", "2/3", 0.5866]], "relaxed_in": "r²SCAN", "starting_structure": "a calculated one from the Alexandria database"}, "values": {"filled_shells": {"Ni 3d": {"electrons_per_atom": 8.8, "centre_eV": -2.22, "lower_mark_eV": -4.0, "upper_mark_eV": -0.9}, "Cu 3d": {"electrons_per_atom": 9.8, "centre_eV": -3.39, "lower_mark_eV": -4.4, "upper_mark_eV": -2.0}, "P 3p": {"electrons_per_atom": 4.4, "centre_eV": -3.36, "lower_mark_eV": -5.3, "upper_mark_eV": -1.0}}, "states_at_the_fermi_level_per_eV_per_atom": 0.33, "mean_states_per_eV_per_atom_in_ranges_from_the_fermi_level": {"−1.5 to 0 eV": 0.56, "−0.3 to 0 eV": 0.41, "0 to 0.3 eV": 0.34, "0 to 1.5 eV": 0.36}, "shares_at_the_fermi_level_percent": {"P 3p": 36, "Ni 3d": 31, "Sr 4d": 18, "Cu 3d": 7, "the rest": 8}, "states_at_the_fermi_level_per_eV_per_atom_of_its_element": {"Sr 4d": 0.22, "Ni 3d": 0.56, "Cu 3d": 0.12, "P 3p": 0.32}}, "ground_state": {"method": "r²SCAN", "program": "our DFT code", "energy_above_hull_meV_per_atom": 59, "magnetic_order": "none"}, "notes_on_the_results": {"notes": ["Within 1.5 eV of the Fermi level the density of states, per eV and atom and averaged over about 0.1 eV, is highest (1.29) at the lower end of that range. Within 1.5 eV of the Fermi level it is lowest (0.27) at +1.15 eV."]}, "run_times": {"this_property": ["Our DFT code, r²SCAN single point with density of states, 2 runs (11 atoms, 300 k-points, 1,805-point k-mesh for the density of states): 21 to 22 s each on 16 vCPUs (AMD EPYC).", "Of these, the runs added for the analysis of the shells (methods run: r²SCAN) used 5.9 vCPU-minutes.", "Of these, the runs added for the analysis of the Fermi level (methods run: r²SCAN) used 5.6 vCPU-minutes.", "A calculation may also rest on runs that weren't added for it."]}}